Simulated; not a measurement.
{"formula": "Li2GeF6", "space_group": "P4_2/mnm", "property": "point defect", "of": {"defect": "As on Ge's site"}, "method": {"name": "r²SCAN supercell at one k-point, searched from several starting structures in PBEsol, corrected for its size, and set against HSE06's band edges", "program": "VASP 6.6.1, with our DFT code for the band edges and the permittivity, and pydefect 0.10.1 for the correction"}, "notes": ["Charges from +1 to −1 were calculated, in a supercell of 90 atoms whose images lie 9.9 Å apart. There, at one mean-value k-point, away from Γ, VASP relaxed ten defect structures with PBEsol, and then, with r²SCAN, the best at each charge that the defect held. A relaxation stops, often at its first step in the second functional, once it is predicted to gain under 4 meV more in the first or 8 meV in the second, and that gain is counted. One that runs out of steps may have up to 50 meV left. The size correction (after Kumagai and Oba) uses a static permittivity of 5.6 to 6.3 by axis.", "The remaining notes are on the crystal's structure and ground state.", "The gap of a halide in r²SCAN is typically 25 to 35% too narrow, by our tests."], "caution": "Some of these results are doubtful; see the notes after them.", "values": {"host_band_gap_eV": 8.81, "stable_charges": [1, -1], "further_charges_may_be_stable": true, "transition_levels": [{"charges": "+1/-1", "above_valence_band_eV": 5.33, "below_conduction_band_eV": 3.48}], "formation_energy_with_fermi_level_at_valence_band_top_eV": {"+1": -4.07, "0": 1.31, "-1": 6.59}, "formation_energy_with_fermi_level_in_mid_gap_eV": 0.34, "growth_for_these_energies": {"favours_the_defect": "most", "chemical_potentials_from_elements_at_0_K_eV": {"As": -1.16, "Ge": -3.47}, "in_equilibrium_with": ["solid LiF from the Materials Project", "solid AsF₃ from the Materials Project", "solid LiAsF₆ from the Materials Project"]}, "capture_of_a_carrier": {"charge_before": -1, "captures": "hole", "zero_phonon_line_eV": 5.28, "relaxation_energy_eV": 2.05, "mean_phonon_energy_meV": 60, "huang_rhys_factor": 34.4, "classical_barrier_to_nonradiative_capture_eV": 1.27, "emission_peak_if_radiative_eV": 3.23, "emission_width_at_300_K_eV": 0.91}}, "structure": {"cell": {"a": 4.558, "c": 8.756}, "sites": [["Li", "4e", 0, 0, 0.3384], ["Ge", "2a", 0, 0, 0], ["F", "4f", 0.2805, 0.2805, 0], ["F", "8j", 0.3096, 0.3096, 0.3493]], "relaxed_in": "r²SCAN", "starting_structure": "a calculated one from the Materials Project"}, "ground_state": {"method": "r²SCAN", "program": "our DFT code", "energy_above_hull_meV_per_atom": 0, "magnetic_order": "none"}, "notes_on_the_results": {"notes": ["Aligned by the mean electrostatic potential, HSE06's valence-band top lies 1.16 eV below r²SCAN's, and its conduction-band bottom 0.47 eV above r²SCAN's, whose gap is 7.19 eV with the supercell's settings. Unless it is said below, a deep level stays put while those edges move, so its depth changes by that edge's shift.", "The level (+1/−1) takes more than one electron at once, but there the charge 0 lies 0.05 eV higher, so near that a negative U isn't shown.", "At a charge of +1, it has 6 F at 1.75 Å, where Ge had 6 F at 1.80 Å. At a charge of −1, it has 6 F at 2.03 to 2.05 Å, where Ge had 6 F at 1.80 Å.", "At a charge of −1 the defect can capture a hole from the valence-band top, which frees 5.28 eV. The atoms then move, by 2.0 amu^½ Å in mass-weighted distance, and give 2.05 eV to phonons, so the emission peaks at 3.23 eV. Of that relaxation, 0.64 eV is the correction for the cell's size, mostly for the ions' polarisation beyond it. The motion and its forces are only those within the cell. By the forces that set off that motion, the phonons' mean energy is 60 meV, and so the Huang–Rhys factor is 34. That makes the band 0.82 eV wide at half its height in the cold, and 0.91 eV at 300 K. The two states' parabolas cross 1.3 eV up, which is the classical barrier to capture without light. Any error in HSE06's gap passes into these energies. This capture is at the level (0/−1), 5.28 eV above the valence-band top and 3.53 eV below the conduction-band bottom. That isn't among the levels above, since the state at a charge of 0 misses being stable by 0.05 eV where it comes nearest. In that state, with one unpaired electron and 34% of the atoms' spin on one As, it has 6 F at 1.89 Å, where Ge had 6 F at 1.80 Å. Stiff modes rule the phonons' mean energy, so the Huang–Rhys factor is a lower bound. The hole is taken from its band's edge, though by this method it first traps itself in this crystal, by 1.67 eV, which would lower the zero-phonon line by as much. In our tests in GaN, this method's emission peaks were 0.15 to 0.9 eV too low.", "F₂ is taken as no richer than at 1000 K and 1 bar, and all else is at 0 K. With the Fermi level less than 4.07 eV above the valence-band top, or less than 2.22 eV below the conduction-band bottom, its energy is below zero, so it would form until it had pushed the Fermi level back.", "Only the nearest neighbours are listed, so longer bonds may be left out. HSE06 often makes so wide a gap too narrow, by a few tenths of an eV or, in the widest, by over 2 eV, so levels may lie further from one edge or both than is given, and one just inside the true gap may be missed. The edges' error also passes into the formation energies of charged states, and of those with a shallow or localised carrier."], "on_the_method": {"known_error": "Twenty donors' levels were 0.15 eV from measured ones on average, but the seven deeper than 0.1 eV were 0.4 off and the worst 1.4; formation energies were 0.5 eV off for Schottky and Frenkel pairs, nearly all in halides, and a like calculation of neutral oxygen vacancies was 0.8 eV off."}}, "run_times": {"this_property": ["Our DFT code, r²SCAN single point (18 atoms, 75 k-points): 6 s on 4 vCPUs (AMD EPYC).", "Our DFT code, HSE06 single point with band energies (18 atoms, 32 k-points, bands at 1 k-point): 19 s on 16 vCPUs (Intel Xeon).", "Our DFT code, r²SCAN single point with band energies (18 atoms, 128 k-points, bands at 4 k-points): 16 s on 4 vCPUs (Intel Xeon).", "Our DFT code, r²SCAN DFPT Γ-point phonons, permittivity and Born charges with their ground state (18 atoms, 75 k-points, further k-points of its own for the field's response): 36 s on 16 vCPUs (AMD EPYC).", "pydefect, finite-size charge corrections, 10 runs: 2 to 3 s each on 4 vCPUs, summing to 22 s.", "Its runs, timed or not, include those on the perfect crystal, and any on an element, but not those behind its hull of competing phases."]}}